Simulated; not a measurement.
{"formula": "Rb2CaCe2Se6", "space_group": "C2/m", "property": "refractive index and optical absorption", "method": {"name": "r²SCAN+rVV10 by independent particles, moved to HSE06's gap, without excitons, local fields, phonons or spin–orbit coupling", "program": "dft", "known_error": "In our tests on 54 crystals with direct gaps over 1.2 eV, it missed the refractive index measured below the gap by 3% on average, while Abbe numbers were about a quarter too high, and absorption near the edge was often only half the measured."}, "notes": ["r²SCAN+rVV10 misplaces the f levels of Ce, so the transitions from or to them are unreliable.", "The onsets share the error of HSE06's gap. In our three tests on gaps that end in an empty f level, HSE06 without spin–orbit coupling lay 0 to 1.1 eV above the measured optical gap.", "Coordinates of k are in the reciprocal axes of the conventional cell.", "The remaining notes are on the crystal's structure and ground state.", "r²SCAN leaves the 4f electron of trivalent Ce at the Fermi level, which can make an insulator a metal. A partly filled 4f shell has several states in r²SCAN, and a calculation can end in one that is up to 0.1 eV per atom above the lowest.", "The gap in r²SCAN+rVV10 is typically 20 to 30% too narrow, by our tests."], "caution": "Some of these results are doubtful; see the notes after them.", "values": {"refractive_index_at_long_wavelengths": 2.34, "electronic_permittivity": 5.48, "refractive_index_at_589_nm": 2.82, "refractive_index_at_589_nm_by_polarisation": {"perpendicular to the ab plane": 2.39, "along b": 3.01, "along a": 3.02}, "birefringence_at_long_wavelengths": 0.26, "birefringence_at_589_nm": 0.633, "abbe_number": null, "onset_of_direct_absorption_at_1_per_μm_eV": 2.19, "onset_above_band_gap_eV": 0.13, "onset_of_direct_absorption_at_10_per_μm_eV": 2.29, "direct_absorption_at_589_nm_per_μm": 0.075, "efficiency_of_an_ideal_solar_cell_0.5_μm_thick_by_direct_absorption_percent": 17.9}, "structure": {"cell": {"a": 7.318, "b": 12.731, "c": 8.314, "beta": 106.41}, "sites": [["Rb", "4g", 0, 0.1622, 0], ["Ca", "2c", 0, 0, 0.5], ["Ce", "4h", 0, 0.3341, 0.5], ["Se", "4i", 0.2828, 0, 0.3052], ["Se", "8j", 0.2343, 0.1735, 0.6938]], "relaxed_in": "r²SCAN+rVV10", "starting_structure": "a calculated one from the Alexandria database"}, "ground_state": {"method": "r²SCAN+rVV10", "program": "dft", "energy_above_hull_meV_per_atom": 54, "magnetic_order": "none"}, "notes_on_the_results": {"notes": ["Every transition is moved up by 0.82 eV, which makes the least direct gap 2.09 eV, as in HSE06. The band gap in HSE06 is 2.06 eV, and without phonons nothing is absorbed between the two.", "The transition across r²SCAN+rVV10's least direct gap, at the zone-boundary point k = (0.5, 0.5, 0), is forbidden or nearly so: its Kane energy 2|p|²/m is under 0.01 eV. The first transition at that point whose mean Kane energy is 1 eV or more lies 2.57 eV higher.", "Some polarisation reaches 1 per μm at 2.18 eV, and at 2.26 eV all of them do, a spread of 0.08 eV. The first polarisation lies along a and the last nearly perpendicular to the ab plane, 87° apart.", "Up to 9 eV, the mean ε₂, smoothed by 0.1 eV, has peaks of 4.9 at 2.8 eV, 4.3 at 4.9 eV and 6.5 at 7.6 eV.", "Light of 589 nm lies above the direct gap, so the index there is the real part of a complex one, which we haven't tested and which can change fast with the wavelength. The mean index rises by 0.1887 from 656 to 486 nm, for an Abbe number of 9.7, which doesn't count, since the crystal absorbs at or near those wavelengths.", "Sunlight (AM1.5G) offers 13.3 mA/cm² above the band gap of 2.06 eV, of which a film 500 nm thick on a mirror, with no reflection at its front, absorbs 11.1. With only the radiative loss of a perfect absorber with that gap, a film's efficiency would be 17.9%.", "Spin–orbit coupling, which is left out, narrows the band gap by 0.08 eV, and may move the onsets by as much.", "The remaining notes are on the crystal's structure and ground state.", "Its Ce comes out tetravalent, with no moment, which is doubtful in a compound without N, O, F or Cl: in our tests Ce was trivalent in all 30 such compounds that had a gap and a measured structure, though most of their formulas ask for that. So the real crystal, if it exists, may have moments on Ce, and then a narrower gap or none, whatever the method's usual error."]}, "run_times": {"this_property": ["HSE06 single point with band energies (11 atoms, 45 k-points, bands at 7 k-points): 5.3 min on 16 vCPUs (AMD EPYC).", "r²SCAN+rVV10 single point with independent-particle optics (11 atoms, 48 k-points, 167 bands, k·p interpolation between the k-points): 3.1 min on 4 vCPUs (Intel Xeon).", "r²SCAN+rVV10 single point with independent-particle optics (11 atoms, 48 k-points, 1 k-point for the optics, 48 empty bands): 96 s on 4 vCPUs (Intel Xeon).", "Together these used 1.7 vCPU-hours."]}}